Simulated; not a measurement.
{"formula": "BaSrSi4", "space_group": "Pnma", "property": "orbital make-up of the electronic states", "method": {"name": "r²SCAN, with Löwdin's projections of the states", "program": "our DFT code", "known_error": "In our tests on 61 crystals, our DFT code and VASP agreed within 0.05 eV on a centre and 1 point on a share nine times in ten, but another choice of orbitals often changes a share by 10 to 60% of itself, and typically moves a centre by 0.1 eV, or by 0.3 for an early metal's d and 0.7 for a metal's p."}, "notes": ["Our DFT code projects the states on free atoms' orbitals, made orthogonal by Löwdin's method, and our own script averages over energy, so counts and shares are approximate.", "A shell's centre is the mean energy of the middle 80% of its filled states, over all its element's atoms, and its marks are the means around their 10% and 90% points. Its count includes its share of the bonds, so a formally empty shell has one too.", "Energies are from the valence-band top, and states are counted down to −17 eV. A shell may have gaps between its marks, so its centre is a mean and needn't be a level. Weight in a distant band can pull a mark far out, and the centre too.", "The shares of the highest filled and the lowest empty state are means over any states that are degenerate with them. Those within 0.3 eV can differ, since a flatter band nearby can outweigh that state.", "The rest of the states lies in shells that aren't named, such as most elements' outer s, or in no orbital, as between the atoms. Most metals' empty p shells aren't projected on, so their neighbours' counts and shares take in part of that weight.", "The empty d shells of Ba and Sr are projected on for the shares, and not for the counts.", "The d shells of Ba and Sr are wide enough to take in part of the neighbours' states, so their weight in the filled states can be too high.", "These states are calculated without spin–orbit coupling, which would split Ba 5p."], "caution": "The crystal's structure or ground state is in some doubt; see the notes after the results.", "values": {"filled_shells": {"Ba 5p": {"electrons_per_atom": 6.0, "centre_eV": -13.12, "lower_mark_eV": -13.2, "upper_mark_eV": -12.6}, "Si 3p": {"electrons_per_atom": 3.1, "centre_eV": -2.21, "lower_mark_eV": -7.4, "upper_mark_eV": -0.5}}, "shares_within_0.3_eV_of_the_valence_band_top_percent": {"Si 3p": 80, "Ba 5d": 7, "Sr 4d": 5, "the rest": 8}, "shares_within_0.3_eV_of_the_conduction_band_bottom_percent": {"Si 3p": 41, "Ba 5d": 35, "Sr 4d": 16, "the rest": 8}, "shares_of_the_highest_filled_state_percent": {"Si 3p": 85, "Ba 5d": 8, "Sr 4d": 2, "the rest": 6}, "shares_of_the_lowest_empty_state_percent": {"Ba 5d": 43, "Si 3p": 38, "Sr 4d": 11, "the rest": 8}}, "structure": {"cell": {"a": 9.158, "b": 6.578, "c": 11.25}, "sites": [["Ba", "4c", 0.019, 0.25, 0.1868], ["Sr", "4c", 0.3579, 0.25, 0.906], ["Si", "4c", 0.1981, 0.25, 0.4624], ["Si", "4c", 0.4047, 0.25, 0.5952], ["Si", "8d", 0.1874, 0.0684, 0.6465]], "relaxed_in": "r²SCAN", "starting_structure": "a calculated one from the Alexandria database"}, "ground_state": {"method": "r²SCAN", "program": "our DFT code", "energy_above_hull_meV_per_atom": 50, "magnetic_order": "none"}, "notes_on_the_results": {"notes": ["The highest energy at which Ba 5p holds most of the states is −13.01 eV, and the next band begins 1.55 eV above that.", "The remaining notes are on the crystal's structure and ground state.", "Another structure of this formula, one from the Materials Project in space group C222_1, lies 37 meV per atom below the crystal.", "At its size, the gap in r²SCAN is typically 20 to 40% too narrow, by our tests, and can be under half the real one."]}, "run_times": {"this_property": ["Our DFT code, r²SCAN single point with density of states, 2 runs (24 atoms, 36 k-points, 270-point k-mesh for the density of states): 46 s each on 16 vCPUs (AMD EPYC).", "Of these, the runs added for the analysis of the shells (methods run: r²SCAN) used 12 vCPU-minutes.", "Of these, the runs added for the analysis of the band edges (methods run: r²SCAN) used 12 vCPU-minutes.", "A calculation may also rest on runs that weren't added for it."]}}